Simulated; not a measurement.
{"series": "Selective deposition: each precursor on hydroxylated hexagonal La₂O₃(0001), with 10.0 OH per nm²", "what_changes": "the precursor", "about": "These values are gathered from the members' own records, and the series may have further members that aren't given here. A pair of members is compared in the methods that have both. The methods disagree on it if two put it in opposite orders, each by more than any stated margin, and it's otherwise too close to tell if one is within that margin. Signs are counted likewise. A percentage is null where the mean size is within the margin. Agreement between methods doesn't show that they're right.", "quantities": [{"quantity": "the whole molecule's adsorption energy, in eV", "methods_and_checks": ["Plane-wave PAW DFT on slabs in the DFT code. Learned potentials proposed the structures, r²SCAN+rVV10 converged them, and any other method is a single point on those. Energies have no zero-point terms. The fastest of the searched reactions is taken for each member, by transition-state theory at 250 °C and 10 Pa, so its sort can change along the series. No rate can exceed the gas's collisions with a site. A star marks what is bound to the surface, and an amorphous face is one small patch, whose sites may not be typical. A product can fall back until its by-product leaves, or until a further step uses it up, which is assumed to take a second. An H atom that splits off an arriving molecule on a metal is assumed not to return. This method's transition states missed our check against measurements: r²SCAN+rVV10 put 18 of 19, mostly of small molecules on silicon and metals, lower against the gas than experiments do, and was off by 0.38 eV on average (76% of their mean size, or 3.7 decades in a rate at 250 °C), and rev-vdW-DF2 by 0.30 eV (59%). A second check judged r²SCAN+rVV10's mean errors by pass marks that we fixed beforehand. Its measurements are mostly of small molecules, and its desorptions mostly of weakly bound ones, near 200 K. The 55 free-energy barriers to desorption from metals were 22% off, mostly too high, which passes, but is no better than guessing one value for all (rev-vdW-DF2 was 30% off, mostly too low, and misses). Without Au and Ag r²SCAN+rVV10's error is 32%, which would miss. The 31 on bare oxides and graphite were 18% off, which passes (rev-vdW-DF2 was 29% off, and misses). The 20 prefactors of desorption were 1.5 decades off, mostly too high, which only just passes, but is no better than guessing one value for all. The 16 free-energy barriers to a first reaction on metals were 26% off, mostly too low, which misses (rev-vdW-DF2 was 26% off, mostly too low, and misses). The 14 free-energy barriers to a layer's decomposition on metals were 51% off, mostly too high, which misses, and is no better than guessing one value for all (rev-vdW-DF2 was 50% off, and misses). The worst was four times too high, in a perfect layer that left its fragments no free site, and 3 more layers gave no value. The 10 chances that a precursor reacts at a collision were 4.2 decades off, too high in 8, which misses, and is no better than guessing one value for all (rev-vdW-DF2 was 4.0 decades off, too high in 8, and misses). About half of those references are our estimates from the dose that saturates a face, whereas the calculation is for its best site. The 12 chances that H₂ or CH₄ reacts at a collision with a metal were 1.6 decades off, too high in 12, which passes (rev-vdW-DF2 was 1.0 decades off, too high in 10, and passes). The 43 full layers' densities were 27% off, which misses. On metals the outcome was right for 42 of 43 molecules that react on heating, and 18 of 27 that leave whole, which misses. Another 5 of its slowest cases hadn't ended. No rate was checked for a precursor of Mo, Ru or Hf, on a native oxide, or for any precursor on a layer. These are calculated steps on ideal slabs, and no forecast of whether or where a film grows, even where the methods agree. A rule that we built on such steps called 22 of 50 published cases of selective deposition rightly (44%), where always saying “no selectivity” gets 25."], "members": [{"member": "HfCl₄ [hafnium tetrachloride]", "note": "The face has rearranged under the bound molecule, in that 1 of its La–O and 1 of its O–H bonds parted. The binding includes that, and no barrier to it was searched for.", "r²SCAN+rVV10": -3.93, "rev-vdW-DF2": -3.44, "optB88-vdW": -3.64, "HSE06-D3(BJ)": -4.25, "ωB97M-V": -4.02}, {"member": "HfCp(NMe₂)₃ [(cyclopentadienyl)tris(dimethylamido)hafnium]", "note": "The face has rearranged under the bound molecule, in that 1 of its La–O bonds parted. The binding includes that, and no barrier to it was searched for.", "r²SCAN+rVV10": -1.39, "rev-vdW-DF2": -1.01, "optB88-vdW": -1.37, "HSE06-D3(BJ)": -1.61, "ωB97M-V": -1.41}, {"member": "MoCl₅ [molybdenum pentachloride]", "note": "The face has rearranged under the bound molecule, in that 1 of its La–O and 1 of its O–H bonds parted. The binding includes that, and no barrier to it was searched for.", "r²SCAN+rVV10": -4.52, "rev-vdW-DF2": -3.99, "optB88-vdW": -4.21, "HSE06-D3(BJ)": -4.85, "ωB97M-V": -4.77}, {"member": "MoF₆ [molybdenum hexafluoride]", "note": "One of the face's protons moved to, or well towards, another atom under the bound molecule. The binding includes that, and no barrier to it was searched for.", "r²SCAN+rVV10": -3.59, "rev-vdW-DF2": -3.1, "optB88-vdW": -3.29, "HSE06-D3(BJ)": -3.62, "ωB97M-V": -3.54}, {"member": "MoOCl₄ [tetrachlorooxomolybdenum]", "note": "One of the face's protons moved to, or well towards, another atom under the bound molecule. The binding includes that, and no barrier to it was searched for. The bound molecule has a bond far longer than in the gas (Mo–Cl, by 24%), so it's only loosely called whole. D3's coefficients for Mo switch near these structures, by a step of about 0.09 eV for each such atom, so HSE06-D3(BJ)'s values are less sure.", "r²SCAN+rVV10": -3.4, "rev-vdW-DF2": -3.0, "optB88-vdW": -3.18, "HSE06-D3(BJ)": -3.79, "ωB97M-V": -3.51}, {"member": "MoO₂Cl₂ [dichlorodioxomolybdenum]", "note": "One of the face's protons moved to, or well towards, another atom under the bound molecule. The binding includes that, and no barrier to it was searched for. D3's coefficients for Mo switch near these structures, by a step of about 0.12 eV for each such atom, so HSE06-D3(BJ)'s values are less sure.", "r²SCAN+rVV10": -3.17, "rev-vdW-DF2": -2.77, "optB88-vdW": -2.92, "HSE06-D3(BJ)": -3.3, "ωB97M-V": -3.07}, {"member": "Ru(EtCp)₂ [bis(ethylcyclopentadienyl)ruthenium]", "r²SCAN+rVV10": -1.0, "rev-vdW-DF2": -0.81, "optB88-vdW": -1.09, "HSE06-D3(BJ)": -1.25, "ωB97M-V": -1.03}, {"member": "RuO₄ [ruthenium tetroxide]", "note": "In r²SCAN+rVV10 both the bound molecule and the face have gained spin, so an electron has probably moved between them, and the binding includes that.", "r²SCAN+rVV10": -1.32, "rev-vdW-DF2": -0.8, "optB88-vdW": -1.03, "HSE06-D3(BJ)": -1.6}]}, {"quantity": "the energy of the fastest reaction's top, from the reactants, in eV"}, {"quantity": "the fastest reaction's barrier from the bound molecule, in eV", "methods_and_checks": ["Plane-wave PAW DFT on slabs in the DFT code. Learned potentials proposed the structures, r²SCAN+rVV10 converged them, and any other method is a single point on those. Energies have no zero-point terms. The fastest of the searched reactions is taken for each member, by transition-state theory at 250 °C and 10 Pa, so its sort can change along the series. No rate can exceed the gas's collisions with a site. A star marks what is bound to the surface, and an amorphous face is one small patch, whose sites may not be typical. A product can fall back until its by-product leaves, or until a further step uses it up, which is assumed to take a second. An H atom that splits off an arriving molecule on a metal is assumed not to return. This method's transition states missed our check against measurements: r²SCAN+rVV10 put 18 of 19, mostly of small molecules on silicon and metals, lower against the gas than experiments do, and was off by 0.38 eV on average (76% of their mean size, or 3.7 decades in a rate at 250 °C), and rev-vdW-DF2 by 0.30 eV (59%). A second check judged r²SCAN+rVV10's mean errors by pass marks that we fixed beforehand. Its measurements are mostly of small molecules, and its desorptions mostly of weakly bound ones, near 200 K. The 55 free-energy barriers to desorption from metals were 22% off, mostly too high, which passes, but is no better than guessing one value for all (rev-vdW-DF2 was 30% off, mostly too low, and misses). Without Au and Ag r²SCAN+rVV10's error is 32%, which would miss. The 31 on bare oxides and graphite were 18% off, which passes (rev-vdW-DF2 was 29% off, and misses). The 20 prefactors of desorption were 1.5 decades off, mostly too high, which only just passes, but is no better than guessing one value for all. The 16 free-energy barriers to a first reaction on metals were 26% off, mostly too low, which misses (rev-vdW-DF2 was 26% off, mostly too low, and misses). The 14 free-energy barriers to a layer's decomposition on metals were 51% off, mostly too high, which misses, and is no better than guessing one value for all (rev-vdW-DF2 was 50% off, and misses). The worst was four times too high, in a perfect layer that left its fragments no free site, and 3 more layers gave no value. The 10 chances that a precursor reacts at a collision were 4.2 decades off, too high in 8, which misses, and is no better than guessing one value for all (rev-vdW-DF2 was 4.0 decades off, too high in 8, and misses). About half of those references are our estimates from the dose that saturates a face, whereas the calculation is for its best site. The 12 chances that H₂ or CH₄ reacts at a collision with a metal were 1.6 decades off, too high in 12, which passes (rev-vdW-DF2 was 1.0 decades off, too high in 10, and passes). The 43 full layers' densities were 27% off, which misses. On metals the outcome was right for 42 of 43 molecules that react on heating, and 18 of 27 that leave whole, which misses. Another 5 of its slowest cases hadn't ended. No rate was checked for a precursor of Mo, Ru or Hf, on a native oxide, or for any precursor on a layer. These are calculated steps on ideal slabs, and no forecast of whether or where a film grows, even where the methods agree. A rule that we built on such steps called 22 of 50 published cases of selective deposition rightly (44%), where always saying “no selectivity” gets 25."], "members": [{"member": "HfCl₄ [hafnium tetrachloride]", "note": "HfCl₄ → HfCl₃* + Cl*. The face has rearranged under the bound molecule, in that 1 of its La–O and 1 of its O–H bonds parted. The binding includes that, and no barrier to it was searched for.", "r²SCAN+rVV10": 0.74, "rev-vdW-DF2": 0.71, "optB88-vdW": 0.73, "HSE06-D3(BJ)": 0.69, "ωB97M-V": 0.75}, {"member": "HfCp(NMe₂)₃ [(cyclopentadienyl)tris(dimethylamido)hafnium]", "note": "O–H* + HfCp(NMe₂)₃ → O–Hf(C₅H₅)(NMe₂)₂* + HNMe₂. Its path starts from a form in which the molecule has made an adduct. The one way there that DFT traced has a saddle above the rest of its path, at about -1.00 eV in r²SCAN+rVV10. The bound molecule lies behind that too, so it counts in the rate from the gas, but not in the barrier from there. Another way might be lower. The face has rearranged under the bound molecule, in that 1 of its La–O bonds parted. The binding includes that, and no barrier to it was searched for.", "r²SCAN+rVV10": 0.29, "rev-vdW-DF2": 0.25, "optB88-vdW": 0.28, "HSE06-D3(BJ)": 0.3, "ωB97M-V": 0.35}, {"member": "MoF₆ [molybdenum hexafluoride]", "note": "MoF₆ → MoF₅* + F*. One of the face's protons moved to, or well towards, another atom under the bound molecule. The binding includes that, and no barrier to it was searched for.", "rev-vdW-DF2": 0.78, "optB88-vdW": 0.75, "HSE06-D3(BJ)": 0.9}, {"member": "MoO₂Cl₂ [dichlorodioxomolybdenum]", "note": "MoO₂Cl₂ → MoO₂Cl* + Cl*. Its product is only a shoulder just past the saddle, and no settled form of it was found. Its top has no imaginary vibration among the atoms that were moved, so it's very flat, or needs more of the face to move. One of the face's protons moved to, or well towards, another atom under the bound molecule. The binding includes that, and no barrier to it was searched for. D3's coefficients for Mo switch near these structures, by a step of about 0.12 eV for each such atom, so HSE06-D3(BJ)'s values are less sure.", "r²SCAN+rVV10": 0.12, "rev-vdW-DF2": 0.1, "optB88-vdW": 0.09, "HSE06-D3(BJ)": 0.08, "ωB97M-V": 0.11}, {"member": "Ru(EtCp)₂ [bis(ethylcyclopentadienyl)ruthenium]", "note": "O–H* + Ru(EtCp)₂ → O–Ru(EtCp)* + EtCpH. In r²SCAN+rVV10 its products lie 0.42 eV above that top, which can matter more to its rate.", "r²SCAN+rVV10": 2.3, "rev-vdW-DF2": 2.26, "optB88-vdW": 2.18, "HSE06-D3(BJ)": 2.57, "ωB97M-V": 2.84}, {"member": "RuO₄ [ruthenium tetroxide]", "note": "O–H* + RuO₄ → O–RuO₃(OH)*. Another path is quicker, but mostly turns back (O–H* + RuO₄ → O–RuO₃(OH)*). In r²SCAN+rVV10 both the bound molecule and the face have gained spin, so an electron has probably moved between them, and the binding includes that.", "rev-vdW-DF2": 1.32, "optB88-vdW": 1.43, "HSE06-D3(BJ)": 2.28}]}, {"quantity": "the fastest reaction's effective free-energy barrier G at 250 °C and 10 Pa, in eV, such that its rate for a site is (kT/h) exp(−G/kT)"}]}